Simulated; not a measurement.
{"formula": "C16H15N3O5", "space_group": "P-1", "property": "spin–orbit splittings at the band edges", "method": {"name": "r²SCAN with spin–orbit coupling", "program": "dft", "known_error": "In our tests on 11 semiconductors with no atom heavier than tellurium, r²SCAN's split-off energies were typically 5% under the measured ones (in Carrier and Wei, arXiv:cond-mat/0403409), while its gaps are usually too narrow, and its spin splittings have had only one test against measurement (Sakano et al., arXiv:1205.3005)."}, "notes": ["The bands, and so the gap, were made self-consistent with spin–orbit coupling, with no atom moved.", "The crystal has an inversion, which with time reversal keeps every level twofold, so no band's spins are split.", "Coordinates of k are in the reciprocal axes of the conventional cell."], "caution": "The crystal's structure or ground state is in some doubt; see the notes after the results.", "values": {"r²SCAN_gap_without_the_coupling_eV": 1.7, "r²SCAN_gap_with_the_coupling_eV": 1.7, "valence_top_at": "zone-boundary point k = (0.5, 0, 0.5)", "conduction_bottom_at": "near k = (0.17, 0.29, −0.17)", "valence_spin_splitting_meV": 0, "valence_spin_splitting_coefficient_α_eV_Å": 0, "conduction_spin_splitting_meV": 0, "conduction_spin_splitting_coefficient_α_eV_Å": 0}, "structure": {"cell": {"a": 8.145, "b": 8.351, "c": 11.735, "alpha": 81.17, "beta": 71.32, "gamma": 76.14}, "sites": [["C", "2i", 0.0767, 0.4978, 0.3288], ["C", "2i", 0.0897, 0.1788, 0.6198], ["C", "2i", 0.1542, 0.3207, 0.3228], ["C", "2i", 0.1219, 0.4585, 0.6505], ["C", "2i", 0.1705, 0.6144, 0.3205], ["C", "2i", 0.1639, 0.4601, 0.7684], ["C", "2i", 0.1776, 0.3164, 0.8461], ["C", "2i", 0.1836, 0.6057, 0.8019], ["C", "2i", 0.1949, 0.2934, 0.598], ["C", "2i", 0.2135, 0.316, 0.9543], ["C", "2i", 0.2167, 0.6028, 0.9113], ["C", "2i", 0.2352, 0.4598, 0.988], ["C", "2i", 0.363, 0.5975, 0.3001], ["C", "2i", 0.4086, 0.105, 0.2751], ["C", "2i", 0.3755, 0.2462, 0.5419], ["C", "2i", 0.4078, 0.0311, 0.1661], ["H", "2i", 0.0452, 0.9532, 0.6116], ["H", "2i", 0.1618, 0.2018, 0.8222], ["H", "2i", 0.1724, 0.72, 0.7448], ["H", "2i", 0.1792, 0.5549, 0.5867], ["H", "2i", 0.2234, 0.2023, 1.0123], ["H", "2i", 0.2676, 0.9629, 0.5673], ["H", "2i", 0.2628, 0.4633, 0.0717], ["H", "2i", 0.2735, 0.0295, 0.1677], ["H", "2i", 0.3373, 0.0439, 0.3588], ["H", "2i", 0.3835, 0.6974, 0.3404], ["H", "2i", 0.421, 0.4787, 0.338], ["H", "2i", 0.431, 0.6074, 0.2031], ["H", "2i", 0.4731, 0.0979, 0.0828], ["H", "2i", 0.4807, 0.9031, 0.1659], ["H", "2i", 0.5423, 0.1011, 0.2769], ["O", "2i", 0.0621, 0.2167, 0.3603], ["O", "2i", 0.0886, 0.7775, 0.3325], ["O", "2i", 0.1848, 0.8875, 0.8909], ["O", "2i", 0.2719, 0.7517, 0.0408], ["O", "2i", 0.3289, 0.2813, 0.2723], ["N", "2i", 0.1389, 0.0207, 0.599], ["N", "2i", 0.226, 0.7582, 0.95], ["N", "2i", 0.4734, 0.7913, 0.5065]], "relaxed_in": "r²SCAN+rVV10", "starting_structure": "a measured one from the Crystallography Open Database"}, "ground_state": {"method": "r²SCAN+rVV10", "program": "dft", "energy_above_hull_meV_per_atom": 320, "magnetic_order": "none"}, "notes_on_the_results": {"notes": ["Without the coupling, neither edge is a threefold level that lies clear of the other bands, so no split-off energy is given.", "The remaining notes are on the crystal's structure and ground state.", "Its volume ends 8% smaller than in the measured structure from which it began. The calculation leaves out thermal and zero-point expansion.", "In our tests on crystals of molecules, so narrow a gap in r²SCAN+rVV10 was typically 25 to 40% narrower than HSE06's, which may itself be too narrow."]}, "run_times": {"this_property": ["r²SCAN single point, 2 runs (78 atoms): 18 s (18 k-points) and 47 s (60 k-points) on 16 vCPUs (Intel Xeon).", "r²SCAN single point with band energies, 2 runs (78 atoms, 18 k-points): 45 s (bands at 60 k-points) and 49 s (bands at 70 k-points) on 16 vCPUs (Intel Xeon).", "r²SCAN+SOC single point with band energies (78 atoms, 18 k-points, with a search for the band edges over many further k-points): 72 s on 16 vCPUs (Intel Xeon).", "Together these used 62 vCPU-minutes."]}}